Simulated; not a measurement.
{"formula": "AgBiMo4O14", "space_group": "I4", "property": "dielectric response", "method": {"name": "r²SCAN perturbation theory, at 0 K", "program": "dft", "known_error": "In our tests of r²SCAN on salts of Pb or Bi, without spin–orbit coupling, the static permittivity was typically 17% from the measured one and up to 68% (12 crystals), and no electronic permittivity under 10 was compared with a measurement."}, "notes": ["r²SCAN can greatly overstate the polar distortion of a salt of Pb or Bi, and the frequencies and the static permittivity may then be well off.", "The indices and the reflectance, at normal incidence, hold well below the gap and above the vibrations, and the polarisability is by Clausius and Mossotti's relation. A single permittivity is a mean over directions, and the single index and the reflectance follow from the mean electronic permittivity. The principal indices are listed lowest first, and the birefringence is their spread.", "Tensors have x along a and y in the plane of a and b, and a Born tensor is that of the atom at its site's listed position, with a row for each direction of the field. An element's sites are numbered in the structure's order.", "The listed frequencies are harmonic, at Γ and transverse, with each degenerate set given once, and a negative one is imaginary. Stability away from Γ wasn't calculated.", "The static permittivity is for a cell that keeps its shape, so it leaves out any part from a piezoelectric strain.", "The remaining notes are on the crystal's structure and ground state.", "r²SCAN puts Cu's and Ag's filled d levels too high, so such a compound's gap is typically 0.8 to 1.5 eV too narrow, and can close.", "With spin–orbit coupling a gap in r²SCAN is usually too narrow, so it needn't be nearer the real one than the gap without."], "caution": "Some of these results are doubtful; see the notes after them.", "values": {"static_permittivity": 18.5, "electronic_permittivity": 3.93, "ionic_permittivity": 14.5, "refractive_index": 1.98, "principal_refractive_indices": [1.906, 2.019, 2.019], "birefringence": 0.113, "reflectance_below_the_gap": 0.108, "electronic_polarisability_Å3_per_formula_unit": 38.9, "static_permittivity_tensor": [[20.8, 0, 0], [0, 20.8, 0], [0, 0, 13.9]], "electronic_permittivity_tensor": [[4.08, 0, 0], [0, 4.08, 0], [0, 0, 3.63]], "born_charges_e": [{"site": "Ag", "mean": 1.47, "tensor": [[1.6, 0.1, 0], [-0.1, 1.6, 0], [0, 0, 1.22]]}, {"site": "Bi", "mean": 6.72, "tensor": [[7.09, 0, 0], [0, 7.09, 0], [0, 0, 5.98]]}, {"site": "Mo", "mean": 4.33, "tensor": [[4.53, -0.25, 0.3], [-0.22, 4.68, 0.13], [0.24, 0.34, 3.77]]}, {"site": "O1", "mean": -2.28, "tensor": [[-3.97, -2.56, 0], [-2.6, -2.31, 0], [0, 0, -0.58]]}, {"site": "O2", "mean": -1.17, "tensor": [[-0.77, -0.24, 0.56], [-0.2, -1.07, 0.8], [0.52, 0.65, -1.68]]}, {"site": "O3", "mean": -1.95, "tensor": [[-0.89, -0.58, -0.63], [-0.57, -2.58, -1.89], [-0.53, -1.71, -2.36]]}, {"site": "O4", "mean": -2.11, "tensor": [[-1.32, 1.24, 0.31], [1.23, -3.79, -0.83], [0.4, -0.94, -1.23]]}], "infrared_active_frequencies_cm-1": [35, 55, 62, 64, 77, 82, 95, 104, 125, 129, 153, 173, 189, 202, 286, 291, 305, 329, 334, 347, 351, 400, 787, 828, 831, 903, 929, 971, 977], "permittivity_that_each_adds": [0.81, 0.23, 1.2, 0.85, 0.42, 4.25, 2.37, 1.41, 0.23, 1.05, 0.08, 0.04, 0.02, 0.0, 0.05, 0.0, 0.14, 0.0, 0.02, 0.02, 0.09, 0.0, 0.56, 0.13, 0.38, 0.06, 0.11, 0.0, 0.01], "other_optical_frequencies_cm-1": [-21, 50, 87, 164, 227, 250, 308, 323, 330, 411, 810, 874, 963], "highest_polar_longitudinal_frequency_cm-1": 988}, "structure": {"cell": {"a": 8.939, "c": 8.26}, "sites": [["Ag", "2a", 0, 0, 0.0025], ["Bi", "2a", 0, 0, 0.4089], ["Mo", "8c", 0.1226, 0.3333, 0.7178], ["O", "4b", 0, 0.5, 0.1828], ["O", "8c", 0.0656, 0.2449, 0.8917], ["O", "8c", 0.1039, 0.2095, 0.5556], ["O", "8c", 0.1097, 0.8091, 0.2365]], "relaxed_in": "r²SCAN", "starting_structure": "a calculated one from the Open Quantum Materials Database"}, "ground_state": {"method": "r²SCAN", "program": "dft", "energy_above_hull_meV_per_atom": 45, "magnetic_order": "none"}, "notes_on_the_results": {"notes": ["Of the 14.5 that the ions add to the mean permittivity, 4.25 comes from the vibration at 82 cm⁻¹ (kinetic energy 40% Bi, 32% Mo and 25% O), 2.37 from that at 95 cm⁻¹ (34% Ag, 31% Mo and 30% O) and 1.41 from that at 104 cm⁻¹ (41% Bi, 36% O and 15% Mo).", "The lowest optical vibration's kinetic energy is 67% O and 33% Mo, and the highest one's 98% O.", "The lowest frequency is too near zero to tell whether the crystal would distort, since for such a vibration a real one under 27 cm⁻¹ can't be told from an imaginary one.", "By site, the lowest vibration's kinetic energy is 33% O3, 33% Mo and 31% O2."]}, "run_times": {"this_property": ["r²SCAN DFPT Γ-point phonons, permittivity and Born charges with their ground state (20 atoms, 45 k-points, further k-points of its own for the field's response): 43 s on 16 vCPUs (AMD EPYC)."]}}